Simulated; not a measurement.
{"formula": "La3Rh4In7", "space_group": "C2/m", "property": "plasma frequency and Fermi velocity", "method": {"name": "r²SCAN", "program": "The DFT code and BoltzTraP2 26.3.1", "known_error": "In our tests on 28 metals, its plasma frequencies missed the measured ones by 13% in the median and were mostly too high, most of all in the magnets Fe and FeSn, at 1.7 and 2.6 times the measured."}, "notes": ["BoltzTraP2 interpolated the bands from 4222 irreducible k-points. The sums over the Fermi surface are at 300 K, without spin–orbit coupling. The plasma frequency is Drude's, unscreened. All electrons are taken to have one mean free path λ, which isn't calculated. Correlations that make electrons heavier are left out."], "structure": {"cell": {"a": 16.508, "b": 4.506, "c": 10.056, "beta": 121.94}, "sites": [["La", "2a", 0, 0, 0], ["La", "4i", 0.3082, 0, 0.2955], ["Rh", "4i", 0.1108, 0, 0.8385], ["Rh", "4i", 0.3317, 0, 0.7177], ["In", "2c", 0, 0, 0.5], ["In", "4i", 0.1616, 0, 0.4283], ["In", "4i", 0.3167, 0, 0.9727], ["In", "4i", 0.4925, 0, 0.7141]], "relaxed_in": "r²SCAN", "starting_structure": "a calculated one from the Alexandria database"}, "values": {"plasma_frequency_eV": 3.16, "rms_fermi_velocity_1e5_m_per_s": 4.2, "resistivity_times_mean_free_path_1e-16_ohm_m2": 21.6, "lowest_plasma_frequency_eV": 2.09, "highest_plasma_frequency_eV": 4.18, "resistivity_times_mean_free_path_along_best_axis_1e-16_ohm_m2": 12.8, "resistivity_times_mean_free_path_along_worst_axis_1e-16_ohm_m2": 47.8}, "ground_state": {"method": "r²SCAN", "program": "dft", "energy_above_hull_meV_per_atom": 58, "magnetic_order": "none"}, "notes_on_the_results": {"notes": ["The plasma frequency is 4.18 eV along b, 2.87 normal to the bc plane and 2.09 along c, with a root mean square of 3.16. On their own k-mesh, these sums have 0.49 states per eV and atom at the Fermi level.", "The resistivity times λ is 12.8 × 10⁻¹⁶ Ω m² along b, 25.0 at 2° from the normal to the bc plane and 47.8 at 2° from c, with a harmonic mean of 21.6."]}, "run_times": {"this_property": ["r²SCAN single point with band energies, 13 runs (14 atoms, 144 k-points): from 13 s (bands at 69 k-points) to 1.8 min (bands at 1,055 k-points) on 16 vCPUs (AMD EPYC), summing to 12 min.", "BoltzTraP2, band interpolation and Boltzmann transport, 4 runs (14 atoms, 9 bands): from 4 s (69 irreducible k-points) to 13 s (1,397 irreducible k-points) on 4 vCPUs (AMD EPYC), summing to 27 s.", "BoltzTraP2, band interpolation and Boltzmann transport (14 atoms, 9 bands, 4,222 irreducible k-points): 44 s on 32 vCPUs (AMD EPYC).", "Together these used 3.7 vCPU-hours."]}}